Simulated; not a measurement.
{"formula": "Ta5Al3C", "space_group": "P6_3/mcm", "property": "Bader charges", "method": {"name": "r²SCAN, with Bader's analysis of the density", "program": "our DFT code", "known_error": "In our tests on over 100 crystals, our DFT code's and VASP's mean charges of an element differed by 0.01 e in the median, and by about 0.3 e at most, in perchlorates, where our DFT code's match a calculation with all the electrons."}, "notes": ["Sites are numbered by element in the order of the structure's list, and are given only where an element's atoms differ by 0.05 e or more.", "A Bader charge is not an oxidation state: in a salt it's usually smaller, and in an alloy it also counts how the atoms share the space.", "Our own script averages the atoms' charges, and gives any maximum of the density on a bond between two like atoms of a non-metal or metalloid to those atoms.", "Electrons between the atoms, as in an electride, count as an atom's unless the density has a maximum there.", "The values leave out spin–orbit coupling."], "values": {"mean_charges_e": {"Ta": 0.47, "Al": -0.15, "C": -1.88}, "charges_of_unlike_sites_e": {"Ta1": -0.17, "Ta2": 0.89}, "mean_basin_volumes_Å3": {"Ta": 17.1, "Al": 14.1, "C": 11.1}}, "structure": {"cell": {"a": 7.762, "c": 5.315}, "sites": [["Ta", "4d", "1/3", "2/3", 0], ["Ta", "6g", 0.2323, 0, 0.25], ["Al", "6g", 0.5914, 0, 0.25], ["C", "2b", 0, 0, 0]], "relaxed_in": "r²SCAN", "starting_structure": "a calculated one from the Materials Project"}, "ground_state": {"method": "r²SCAN", "program": "our DFT code", "energy_above_hull_meV_per_atom": 42, "magnetic_order": "none"}, "run_times": {"this_property": ["Our DFT code, r²SCAN single point with Bader charges (18 atoms, 490 k-points): 17 s on 16 vCPUs (AMD EPYC)."]}}